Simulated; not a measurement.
{"formula": "LaOs2Al2B", "space_group": "P4/mmm", "property": "relaxed structure and formation energy", "method": {"name": "r²SCAN", "program": "our DFT code", "known_error": "On alloys and other crystals with few anions or none in our tests, it missed measured formation enthalpies by 0.05 eV per atom and volumes by 1.5% on average. Its competing phases and elements may have used one too. Put on one zero, their energies agreed within 0.13 meV per atom in nine of ten, but about one magnetic run in fifty ended in another state."}, "notes": ["A learned potential took the relaxation's first steps, and DFT finished it. No distortion of lower symmetry was looked for, except any that an order of spins or orbitals brings, so the crystal may be unstable against one.", "The values with spin–orbit coupling rest on a further run, with no atom moved. All the others leave it out. In our tests on six compounds, our DFT code and VASP differed by 0.01 eV per atom on average in the coupling's effect on the formation energy.", "The hull is built from a list of measured and predicted phases of these elements, in the same method. Most of those were relaxed by a learned potential and then loosely by DFT, which in a few left the potential's cell as it was.", "In our tests the cohesive energies of 22 transition metals missed by 0.4 eV per atom on average, and a compound carries its elements' errors in proportion.", "The states at the Fermi level are averaged over about 0.1 eV.", "Our list of phases has no other structure of this formula, so none was compared.", "The relaxed crystal is itself among the listed phases, one from the Materials Project."], "structure": {"cell": {"a": 4.231, "c": 5.655}, "sites": [["La", "1a", 0, 0, 0], ["Os", "2e", 0, 0.5, 0.5], ["Al", "2h", 0.5, 0.5, 0.2447], ["B", "1b", 0, 0, 0.5]], "relaxed_in": "r²SCAN", "before_relaxation": {"source": "a calculated one from the Open Quantum Materials Database", "space_group": "P4/mmm", "cell": {"a": 4.243, "c": 5.64}, "sites": [["La", "1a", 0, 0, 0], ["Os", "2e", 0, 0.5, 0.5], ["Al", "2h", 0.5, 0.5, 0.2406], ["B", "1b", 0, 0, 0.5]]}}, "values": {"formation_energy_eV_per_atom": -0.587, "energy_above_hull_meV_per_atom": 0, "cohesive_energy_eV_per_atom": 6.18, "band_gap_eV": 0.0, "states_at_fermi_level_per_eV_per_atom": 0.31, "unenhanced_sommerfeld_coefficient_mJ_per_K2_per_mol_of_atoms": 0.73, "density_g_per_cm3": 9.58, "volume_Å3_per_atom": 16.87, "magnetic_order": "none", "formation_energy_with_spin_orbit_eV_per_atom": -0.574, "band_gap_with_spin_orbit_eV": 0.0, "states_at_fermi_level_with_spin_orbit_per_eV_per_atom": 0.32, "dimensions_of_bonding": 3, "is_polar": false, "nearest_neighbours_Å": {"Os–B": 2.12, "Os–Al": 2.56, "La–B": 2.83}, "neighbours": {"La": "2 B at 2.83 Å (180° apart), 8 Al at 3.30 Å and 8 Os at 3.53 Å", "Os": "2 B at 2.12 Å (180° apart), 4 Al at 2.56 Å, 4 Os at 2.99 Å and 4 La at 3.53 Å", "Al": "4 Os at 2.56 Å, 2 Al at 2.77 and 2.89 Å and 4 La at 3.30 Å", "B": "4 Os at 2.12 Å and 2 La at 2.83 Å [BOs₄La₂ octahedron]"}, "lowest_mixture_of_other_formulas": [{"formula": "OsAl2", "space_group": "I4/mmm", "share_of_atoms": 0.417, "formation_energy_eV_per_atom": -0.632, "structure_is_from": "the Materials Project"}, {"formula": "La2Os2AlB2", "space_group": "C2/c", "share_of_atoms": 0.259, "formation_energy_eV_per_atom": -0.527, "structure_is_from": "the Materials Project"}, {"formula": "LaOs2B2", "space_group": "Fddd", "share_of_atoms": 0.232, "formation_energy_eV_per_atom": -0.518, "structure_is_from": "the Materials Project"}, {"formula": "La5Os3Al2", "space_group": "I2_13", "share_of_atoms": 0.093, "formation_energy_eV_per_atom": -0.372, "structure_is_by_analogy": true}], "energy_above_that_mixture_meV_per_atom": -32}, "notes_on_the_results": {"notes": ["The formation energy is relative to double hcp La, hcp Os, fcc Al and α-rhombohedral B.", "No lower state came from starting with parallel or opposed spins."]}, "run_times": {"relaxation_and_ground_state": ["Our DFT code, r²SCAN single point, 11 runs: from 5 s (6 atoms, 288 k-points, light settings) to 12 s (12 atoms, 144 k-points, spin-polarised, light settings) on 4 vCPUs (AMD EPYC), summing to 1.8 min.", "Our DFT code, r²SCAN relaxation (6 atoms, 360 k-points, 5 steps): 11 s on 4 vCPUs (AMD EPYC).", "Our DFT code, r²SCAN single point with band energies (6 atoms, 567 k-points, bands at 207 k-points): 11 s on 4 vCPUs (AMD EPYC).", "Our DFT code, r²SCAN single point with density of states (6 atoms, 245 k-points, 1,960-point k-mesh for the density of states): 9 s on 4 vCPUs (AMD EPYC).", "Our DFT code, r²SCAN+SOC single point with density of states (6 atoms, 245 k-points, 1,960-point k-mesh for the density of states): 10 s on 16 vCPUs (AMD EPYC).", "Together these used 12 vCPU-minutes."]}}